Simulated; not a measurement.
{"formula": "YAl3C3", "space_group": "P6_3/mmc", "property": "phonon spectrum", "method": {"name": "harmonic phonons by finite displacements in r²SCAN", "program": "Our DFT code for the forces and phonopy 4.13 for the interpolation, with our own scripts for the force constants and sums", "known_error": "In our tests of r²SCAN, 11 of 136 crystals with a measured structure had an imaginary mode, and in 7 crystals whose lowest mode was at 20i to 73i cm⁻¹, VASP's lay within 9 cm⁻¹ of it."}, "notes": ["The force constants are from frozen waves at 8 distinct wavevectors, on a superlattice that is at least 13 Å across.", "The zone's boundary is listed only where a wave doubles the cell.", "The dispersion's lines are in the reciprocal axes of the conventional cell, and run from Γ up to the wave that doubles the primitive cell. A point with * is interpolated, which is least sure for the lowest branches, and can make a real mode imaginary. Without the LO–TO splitting, its longitudinal modes may be too low at ζ = 0, and any interpolated point is less sure.", "A negative frequency is an imaginary one.", "The remaining notes are on the crystal's structure and ground state.", "In an intermetallic compound, boride, carbide or silicide of a transition metal, the gap in r²SCAN can be too wide as well as too narrow."], "caution": "Some of these results are doubtful; see the notes after them.", "values": {"has_imaginary_modes": true, "most_imaginary_frequency_cm-1": -101, "most_imaginary_at": "M", "highest_frequency_cm-1": 861, "optical_frequencies_at_gamma_cm-1": [30, 93, 93, 133, 133, 153, 159, 159, 184, 221, 221, 229, 229, 263, 263, 269, 269, 299, 325, 383, 425, 505, 525, 525, 526, 526, 553, 553, 553, 553, 601, 624, 626, 719, 719, 719, 719, 793, 852], "frequencies_at_zone_boundary_cm-1": {"M": [-101, -44, 137, 144, 154, 156, 226, 227, 237, 239, 305, 305, 332, 348, 348, 348, 364, 370, 390, 395, 414, 419, 425, 436, 474, 481, 517, 519, 538, 540, 540, 541, 616, 638, 650, 661, 711, 711, 732, 732, 748, 748], "L": [-78, -78, 142, 142, 155, 155, 227, 227, 238, 238, 305, 305, 338, 338, 348, 348, 370, 370, 391, 391, 419, 419, 429, 429, 478, 478, 518, 518, 539, 539, 540, 540, 626, 626, 657, 657, 711, 711, 732, 732, 748, 748], "A": [58, 58, 58, 58, 88, 88, 150, 150, 150, 150, 222, 222, 224, 224, 224, 224, 267, 267, 267, 267, 338, 338, 411, 411, 526, 526, 526, 526, 553, 553, 553, 553, 595, 595, 626, 626, 719, 719, 719, 719, 847, 847]}, "dispersion_cm-1": {"(ζ, 0, 0)": {"ζ = 0": [0, 0, 0, 30, 93, 93, 133, 133, 153, 159, 159, 184, 221, 221, 229, 229, 263, 263, 269, 269, 299, 325, 383, 425, 505, 525, 525, 526, 526, 553, 553, 553, 553, 601, 624, 626, 719, 719, 719, 719, 793, 852], "ζ = 1/4": [-61, 78, 125, 134, 138, 138, 187, 197, 203, 204, 264, 271, 279, 282, 292, 302, 310, 316, 340, 341, 348, 356, 392, 406, 487, 512, 515, 525, 526, 536, 544, 546, 607, 619, 647, 663, 714, 714, 772, 779, 784, 786], "ζ = 11/24*": [-101, -45, 137, 144, 153, 155, 225, 228, 235, 238, 303, 305, 329, 346, 347, 348, 362, 369, 388, 392, 413, 417, 427, 434, 473, 482, 517, 519, 536, 539, 540, 541, 617, 636, 651, 662, 711, 711, 736, 738, 748, 750], "ζ = 1/2": [-101, -44, 137, 144, 154, 156, 226, 227, 237, 239, 305, 305, 332, 348, 348, 348, 364, 370, 390, 395, 414, 419, 425, 436, 474, 481, 517, 519, 538, 540, 540, 541, 616, 638, 650, 661, 711, 711, 732, 732, 748, 748]}, "(ζ, ζ, 0)": {"ζ = 0": [0, 0, 0, 30, 93, 93, 133, 133, 153, 159, 159, 184, 221, 221, 229, 229, 263, 263, 269, 269, 299, 325, 383, 425, 505, 525, 525, 526, 526, 553, 553, 553, 553, 601, 624, 626, 719, 719, 719, 719, 793, 852], "ζ = 1/3*": [-68, -68, 139, 139, 213, 213, 214, 214, 293, 301, 344, 349, 349, 354, 361, 361, 386, 386, 393, 393, 404, 404, 411, 414, 470, 470, 510, 510, 570, 570, 590, 590, 610, 615, 642, 648, 688, 688, 746, 746, 753, 754], "ζ = 1/2": [-101, -44, 137, 144, 154, 156, 226, 227, 237, 239, 305, 305, 332, 348, 348, 348, 364, 370, 390, 395, 414, 419, 425, 436, 474, 481, 517, 519, 538, 540, 540, 541, 616, 638, 650, 661, 711, 711, 732, 732, 748, 748]}, "(0, 0, ζ)": {"ζ = 0": [0, 0, 0, 30, 93, 93, 133, 133, 153, 159, 159, 184, 221, 221, 229, 229, 263, 263, 269, 269, 299, 325, 383, 425, 505, 525, 525, 526, 526, 553, 553, 553, 553, 601, 624, 626, 719, 719, 719, 719, 793, 852], "ζ = 1/4*": [30, 30, 47, 82, 82, 126, 139, 139, 157, 157, 191, 204, 222, 222, 227, 227, 264, 264, 269, 269, 314, 332, 390, 421, 525, 525, 526, 526, 536, 553, 553, 553, 553, 605, 624, 626, 719, 719, 719, 719, 811, 861], "ζ = 1/2": [58, 58, 58, 58, 88, 88, 150, 150, 150, 150, 222, 222, 224, 224, 224, 224, 267, 267, 267, 267, 338, 338, 411, 411, 526, 526, 526, 526, 553, 553, 553, 553, 595, 595, 626, 626, 719, 719, 719, 719, 847, 847]}}, "density_of_states": {"bin_width_cm-1": 50, "percent_of_modes": [0, 1, 7, 5, 7, 6, 11, 10, 6, 4, 10, 5, 6, 3, 7, 6, 0, 0], "percent_imaginary": 3.6}, "mean_frequency_cm-1": null, "zero_point_energy_meV_per_atom": null, "vibrational_entropy_J_per_K_mol_atoms": null, "isochoric_heat_capacity_J_per_K_mol_atoms": null}, "structure": {"cell": {"a": 3.421, "c": 17.275}, "sites": [["Y", "2a", 0, 0, 0], ["Al", "2c", "1/3", "2/3", 0.25], ["Al", "4f", "1/3", "2/3", 0.6342], ["C", "2d", "1/3", "2/3", 0.75], ["C", "4f", "1/3", "2/3", 0.0935]], "relaxed_in": "r²SCAN", "starting_structure": "a calculated one from the Materials Project"}, "ground_state": {"method": "r²SCAN", "program": "our DFT code", "energy_above_hull_meV_per_atom": 0, "magnetic_order": "none"}, "notes_on_the_results": {"notes": ["With so small a gap the electrons are smeared by 0.15 eV, as a metal's are, which can put some of them across it.", "The band gap in r²SCAN is too small for Born charges, so the LO–TO splitting is left out near Γ, and the top of each band of modes may be too low. So may the highest frequency, and any gap between the bands may be too wide or not be real.", "There are imaginary modes at 5 of the 8 wavevectors that were calculated. The lowest calculated mode is 101i cm⁻¹ at M. It has 83% of its kinetic energy on Al and 13% on C, and moves the atoms mostly along c. Al moves furthest. So the crystal would distort at 0 K, unless zero-point motion prevents it. Heat can make such a structure stable, which harmonic phonons can't show.", "The sums over the modes don't count as values, since they need every mode to be real. With every imaginary mode, which is 3.6% of all, taken as a real one of the same size, the sums over the zone give a mean frequency of 420 cm⁻¹, a zero-point energy of 78.2 meV per atom, and at 298 K an entropy of 15.6 and a heat capacity of 17.6 J/(K·mol of atoms). The lowest gap in the spectrum runs from 436 to 470 cm⁻¹."]}, "run_times": {"this_property": ["Our DFT code, r²SCAN single point, 57 runs: from 8 s (14 atoms, 1,024 k-points) to 2.8 min (56 atoms, 256 k-points) on 16 vCPUs (AMD EPYC), summing to 78 min.", "phonopy, phonon spectrum and thermal properties from given force constants (14 atoms): 2 s on 4 vCPUs (AMD EPYC).", "phonopy, phonon density of states from given force constants (14 atoms): 2 s on 4 vCPUs (AMD EPYC).", "phonopy, phonon dispersion from given force constants (14 atoms): 1 s on 4 vCPUs (AMD EPYC).", "Together these used 21 vCPU-hours."]}}